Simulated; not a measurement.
{"formula": "Y2NiRu", "space_group": "Fm-3m", "property": "relaxed structure and formation energy", "method": {"name": "r²SCAN", "program": "dft", "known_error": "On magnetic metals in our tests, it missed measured formation enthalpies by 0.08 eV per atom and volumes by 2% on average. Its competing phases and elements may have used any of our builds. Put on one zero, their energies agreed within 0.13 meV per atom in nine of ten, but about one magnetic run in fifty ended in another state."}, "notes": ["A learned potential took the relaxation's first steps, and DFT finished it. No distortion of lower symmetry was looked for, except any that an order of spins or orbitals brings, so the crystal may be unstable against one.", "The hull is built from a list of measured and predicted phases of these elements, in the same method. Most of those were relaxed by a learned potential and then loosely by DFT, which in a few left the potential's cell as it was.", "In our tests the cohesive energies of 22 transition metals missed by 0.4 eV per atom on average, and a compound carries its elements' errors in proportion.", "The states at the Fermi level are averaged over about 0.1 eV.", "The formation energy is relative to hcp Y (ferromagnetic in r²SCAN, unlike the real metal; the moments lower that metal by about 40 meV per Y atom), ferromagnetic fcc Ni and hcp Ru.", "The relaxed crystal is itself among the listed phases, one from the Materials Project.", "r²SCAN can give a metal moments that are too large, or that the real one lacks, and can choose the wrong order."], "caution": "Some of these results are doubtful; see the notes after them.", "values": {"formation_energy_eV_per_atom": -0.341, "energy_above_hull_meV_per_atom": 13, "cohesive_energy_eV_per_atom": 5.14, "band_gap_eV": 0.0, "states_at_fermi_level_per_eV_per_atom": 0.35, "unenhanced_sommerfeld_coefficient_mJ_per_K2_per_mol_of_atoms": 0.83, "density_g_per_cm3": 7.2, "volume_Å3_per_atom": 19.46, "magnetic_order": "ferromagnetic", "kind_of_order_is_decided_in_this_method": false, "net_moment_μB_per_formula_unit": 0.37, "dimensions_of_bonding": 3, "is_polar": false, "nearest_neighbours_Å": {"Y–Ni": 2.93, "Y–Ru": 2.93}, "neighbours": {"Y": "4 Ru at 2.93 Å, 4 Ni at 2.93 Å and 6 Y at 3.39 Å", "Ni": "8 Y at 2.93 Å and 6 Ru at 3.39 Å", "Ru": "8 Y at 2.93 Å and 6 Ni at 3.39 Å"}, "lowest_mixture_of_other_formulas": [{"formula": "YNi", "space_group": "Pnma", "share_of_atoms": 0.429, "formation_energy_eV_per_atom": -0.374, "structure_is_from": "the Materials Project"}, {"formula": "Y3Ru2", "space_group": "I4/mmm", "share_of_atoms": 0.357, "formation_energy_eV_per_atom": -0.331, "structure_is_by_analogy": true}, {"formula": "Y2NiRu3", "space_group": "R-3m", "share_of_atoms": 0.214, "formation_energy_eV_per_atom": -0.343, "structure_is_from": "the Materials Project"}], "energy_above_that_mixture_meV_per_atom": 12}, "structure": {"cell": {"a": 6.778}, "sites": [["Y", "8c", 0.25, 0.25, 0.25], ["Ni", "4a", 0, 0, 0], ["Ru", "4b", 0.5, 0.5, 0.5]], "relaxed_in": "r²SCAN", "before_relaxation": {"source": "a calculated one from the Open Quantum Materials Database", "space_group": "Fm-3m", "cell": {"a": 6.813}, "sites": [["Y", "8c", 0.25, 0.25, 0.25], ["Ni", "4a", 0, 0, 0], ["Ru", "4b", 0.5, 0.5, 0.5]]}}, "notes_on_the_results": {"notes": ["The crystal lies 13 meV per atom above another structure of this formula, one from OQMD in space group P4/mmm. That structure has a formation energy of −0.353 eV per atom and 19.4 Å³ per atom, and is listed with 4 atoms in its primitive cell. On its own mesh of k-points, that structure's gap is zero in r²SCAN.", "The magnetic order is undecided, since the lowest states are too close to rank with confidence."]}, "run_times": {"relaxation_and_ground_state": ["The learned potential PET-OMat, first guess at the structure, which DFT may not use (4 atoms): 11 s on 4 vCPUs (AMD EPYC).", "r²SCAN single point, 9 runs: from 6 s (4 atoms, 432 k-points, light settings) to 59 s (16 atoms, 128 k-points, spin-polarised, light settings) on 4 vCPUs (AMD EPYC), summing to 2.3 min.", "r²SCAN single point, 2 runs (spin-polarised): 20 s (16 atoms, 108 k-points, light settings) and 23 s (8 atoms, 1,372 k-points) on 16 vCPUs (AMD EPYC).", "r²SCAN relaxation (4 atoms, 8×8×8 k-mesh, spin-polarised, 4 steps): 11 s on 4 vCPUs (AMD EPYC).", "r²SCAN relaxation, 2 runs (spin-polarised): 8 s (4 atoms, 14×14×14 k-mesh, 5 steps) and 28 s (8 atoms, 1,372 k-points, 4 steps) on 16 vCPUs (AMD EPYC).", "r²SCAN single point (8 atoms, 256 k-points, spin-polarised, light settings): 34 s on 4 vCPUs (AMD EPYC).", "r²SCAN single point with band energies (4 atoms, 14×14×14 k-mesh, bands at 108 k-points, spin-polarised): 21 s on 4 vCPUs (AMD EPYC).", "Together these used 35 vCPU-minutes."]}}